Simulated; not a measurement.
{"formula": "Na6UMo4O18", "space_group": "P-1", "property": "electric field gradients and quadrupole couplings", "method": {"name": "r²SCAN", "program": "dft", "known_error": "In our tests on 74 crystals, 83 quadrupole couplings of various elements lay typically 10% from the measured ones, and within 25% four times in five, though small ones can be far off."}, "notes": ["The gradients are for atoms at rest. Vzz is the tensor's principal value of largest size. A coupling is the size of eQVzz/h, for the isotope's tabulated quadrupole moment Q (Stone, IAEA, INDC(NDS)-0833, 2021). A site's number counts its element's sites in the structure's order. The gradients are calculated with harder PAW data than usual, which can change the gradients at elements other than U by about a tenth.", "Spin–orbit coupling is left out, which can move the gradients at and beside U. In our tests it moved some heavy elements' by next to nothing, and Bi's in Bi₂Se₃ by over half.", "The remaining notes are on the crystal's structure and ground state.", "Where empty 5f levels set the gap, that in r²SCAN can be far narrower than a hybrid functional's, and we haven't tested it against measurement.", "With spin–orbit coupling a gap in r²SCAN is usually too narrow, so it needn't be nearer the real one than the gap without."], "caution": "Some of these results are doubtful; see the notes after them.", "structure": {"cell": {"a": 7.014, "b": 9.679, "c": 13.458, "alpha": 73.22, "beta": 87.42, "gamma": 84.43}, "sites": [["Na", "2i", 0.033, 0.0825, 0.1173], ["Na", "2i", 0.1771, 0.5238, 0.5786], ["Na", "2i", 0.2419, 0.1658, 0.3369], ["Na", "2i", 0.2686, 0.708, 0.7804], ["Na", "2i", 0.3943, 0.7514, 0.0595], ["Na", "2i", 0.4702, 0.809, 0.4562], ["U", "2i", 0.0692, 0.3202, 0.8306], ["Mo", "2i", 0.0434, 0.1458, 0.5959], ["Mo", "2i", 0.2456, 0.4086, 0.0696], ["Mo", "2i", 0.3523, 0.5029, 0.3471], ["Mo", "2i", 0.4604, 0.0131, 0.828], ["O", "2i", -0.0124, 0.1492, 0.9079], ["O", "2i", -0.0009, 0.977, 0.6817], ["O", "2i", 0.082, 0.2649, 0.6745], ["O", "2i", 0.1224, 0.2877, 0.1685], ["O", "2i", 0.1546, 0.7796, 0.4832], ["O", "2i", 0.1239, 0.588, 0.0431], ["O", "2i", 0.143, 0.4964, 0.7565], ["O", "2i", 0.1619, 0.4505, 0.4339], ["O", "2i", 0.2492, 0.6117, 0.2243], ["O", "2i", 0.2678, 0.3418, 0.9581], ["O", "2i", 0.2416, 0.121, 0.5164], ["O", "2i", 0.2961, 0.8811, 0.8787], ["O", "2i", 0.3461, 0.0227, 0.0887], ["O", "2i", 0.3618, 0.1937, 0.8229], ["O", "2i", 0.4629, -0.0045, 0.2962], ["O", "2i", 0.5015, 0.6024, 0.3952], ["O", "2i", 0.477, 0.4087, 0.1092], ["O", "2i", 0.5175, 0.6596, 0.6605]], "relaxed_in": "r²SCAN", "starting_structure": "a measured one from the Crystallography Open Database"}, "values": {"sites": {"Na1": {"Vzz_1e21_V_per_m2": 1.55, "asymmetry": 0.87, "isotope": "23Na", "quadrupole_coupling_size_MHz": 3.91, "highest_NQR_line_MHz": 2.18}, "Na2": {"Vzz_1e21_V_per_m2": 0.74, "asymmetry": 0.68, "isotope": "23Na", "quadrupole_coupling_size_MHz": 1.85, "highest_NQR_line_MHz": 0.995}, "Na3": {"Vzz_1e21_V_per_m2": -0.91, "asymmetry": 0.65, "isotope": "23Na", "quadrupole_coupling_size_MHz": 2.28, "highest_NQR_line_MHz": 1.22}, "Na4": {"Vzz_1e21_V_per_m2": 0.92, "asymmetry": 0.57, "isotope": "23Na", "quadrupole_coupling_size_MHz": 2.31, "highest_NQR_line_MHz": 1.22}, "Na5": {"Vzz_1e21_V_per_m2": 0.74, "asymmetry": 0.69, "isotope": "23Na", "quadrupole_coupling_size_MHz": 1.87, "highest_NQR_line_MHz": 1.01}, "Na6": {"Vzz_1e21_V_per_m2": -1.61, "asymmetry": 0.22, "isotope": "23Na", "quadrupole_coupling_size_MHz": 4.05, "highest_NQR_line_MHz": 2.04}, "U": {"Vzz_1e21_V_per_m2": 90.7, "asymmetry": 0.11, "Vzz_axis": "towards a neighbouring O"}, "Mo1": {"Vzz_1e21_V_per_m2": 3.9, "asymmetry": 0.7, "isotope": "95Mo", "quadrupole_coupling_size_MHz": 2.07, "highest_NQR_line_MHz": 0.577}, "Mo2": {"Vzz_1e21_V_per_m2": -4.42, "asymmetry": 0.6, "isotope": "95Mo", "quadrupole_coupling_size_MHz": 2.35, "highest_NQR_line_MHz": 0.665}, "Mo3": {"Vzz_1e21_V_per_m2": 5.08, "asymmetry": 0.48, "isotope": "95Mo", "quadrupole_coupling_size_MHz": 2.7, "highest_NQR_line_MHz": 0.779}, "Mo4": {"Vzz_1e21_V_per_m2": 3.76, "asymmetry": 0.47, "isotope": "95Mo", "quadrupole_coupling_size_MHz": 2.0, "highest_NQR_line_MHz": 0.576}, "O1": {"Vzz_1e21_V_per_m2": 1.3, "asymmetry": 0.38, "isotope": "17O", "quadrupole_coupling_size_MHz": 0.802, "highest_NQR_line_MHz": 0.234}, "O2": {"Vzz_1e21_V_per_m2": -1.74, "asymmetry": 0.84, "isotope": "17O", "quadrupole_coupling_size_MHz": 1.08, "highest_NQR_line_MHz": 0.292}, "O3": {"Vzz_1e21_V_per_m2": 3.59, "asymmetry": 0.12, "isotope": "17O", "quadrupole_coupling_size_MHz": 2.23, "highest_NQR_line_MHz": 0.665}, "O4": {"Vzz_1e21_V_per_m2": -1.51, "asymmetry": 0.99, "isotope": "17O", "quadrupole_coupling_size_MHz": 0.935, "highest_NQR_line_MHz": 0.248}, "O5": {"Vzz_1e21_V_per_m2": 1.8, "asymmetry": 0.82, "isotope": "17O", "quadrupole_coupling_size_MHz": 1.12, "highest_NQR_line_MHz": 0.304}, "O6": {"Vzz_1e21_V_per_m2": 2.6, "asymmetry": 0.92, "isotope": "17O", "quadrupole_coupling_size_MHz": 1.61, "highest_NQR_line_MHz": 0.43}, "O7": {"Vzz_1e21_V_per_m2": 1.72, "asymmetry": 0.07, "isotope": "17O", "quadrupole_coupling_size_MHz": 1.06, "highest_NQR_line_MHz": 0.318}, "O8": {"Vzz_1e21_V_per_m2": 1.66, "asymmetry": 0.88, "isotope": "17O", "quadrupole_coupling_size_MHz": 1.03, "highest_NQR_line_MHz": 0.278}, "O9": {"Vzz_1e21_V_per_m2": 2.96, "asymmetry": 0.19, "isotope": "17O", "quadrupole_coupling_size_MHz": 1.83, "highest_NQR_line_MHz": 0.546}, "O10": {"Vzz_1e21_V_per_m2": 3.32, "asymmetry": 0.3, "isotope": "17O", "quadrupole_coupling_size_MHz": 2.06, "highest_NQR_line_MHz": 0.606}, "O11": {"Vzz_1e21_V_per_m2": -2.27, "asymmetry": 0.56, "isotope": "17O", "quadrupole_coupling_size_MHz": 1.4, "highest_NQR_line_MHz": 0.399}, "O12": {"Vzz_1e21_V_per_m2": 1.69, "asymmetry": 0.84, "isotope": "17O", "quadrupole_coupling_size_MHz": 1.04, "highest_NQR_line_MHz": 0.284}, "O13": {"Vzz_1e21_V_per_m2": 1.47, "asymmetry": 0.96, "isotope": "17O", "quadrupole_coupling_size_MHz": 0.91, "highest_NQR_line_MHz": 0.242}, "O14": {"Vzz_1e21_V_per_m2": 3.15, "asymmetry": 0.55, "isotope": "17O", "quadrupole_coupling_size_MHz": 1.95, "highest_NQR_line_MHz": 0.556}, "O15": {"Vzz_1e21_V_per_m2": -1.36, "asymmetry": 0.99, "isotope": "17O", "quadrupole_coupling_size_MHz": 0.843, "highest_NQR_line_MHz": 0.223}, "O16": {"Vzz_1e21_V_per_m2": 1.5, "asymmetry": 0.11, "isotope": "17O", "quadrupole_coupling_size_MHz": 0.929, "highest_NQR_line_MHz": 0.278}, "O17": {"Vzz_1e21_V_per_m2": -1.35, "asymmetry": 0.83, "isotope": "17O", "quadrupole_coupling_size_MHz": 0.836, "highest_NQR_line_MHz": 0.227}, "O18": {"Vzz_1e21_V_per_m2": 1.54, "asymmetry": 1.0, "isotope": "17O", "quadrupole_coupling_size_MHz": 0.955, "highest_NQR_line_MHz": 0.253}}}, "ground_state": {"method": "r²SCAN", "program": "dft", "energy_above_hull_meV_per_atom": 15, "magnetic_order": "none"}, "notes_on_the_results": {"notes": ["Where the asymmetry is near 1, Vzz's sign and axis say little.", "The remaining notes are on the crystal's structure and ground state.", "The crystal's relaxation moved far from the starting structure.", "The ground state's band edges weren't searched for again with spin–orbit coupling, so its gap with that may be too wide."]}, "run_times": {"this_property": ["r²SCAN single point with electric field gradients (58 atoms, 60 k-points, 800 eV cutoff): 7.0 min on 16 vCPUs (Intel Xeon)."]}}